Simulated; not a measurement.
{"formula": "BaAlPbH", "space_group": "P3m1", "property": "Bader charges", "method": {"name": "r²SCAN+rVV10, with Bader's analysis of the density", "program": "our DFT code", "known_error": "In our tests on over 100 crystals, our DFT code's and VASP's mean charges of an element differed by 0.01 e in the median, and by about 0.3 e at most, in perchlorates, where our DFT code's match a calculation with all the electrons."}, "notes": ["A Bader charge is not an oxidation state: in a salt it's usually smaller, and in an alloy it also counts how the atoms share the space.", "Our own script averages the atoms' charges, and gives any maximum of the density on a bond between two like atoms of a non-metal or metalloid to those atoms.", "The values leave out spin–orbit coupling.", "The remaining notes are on the crystal's structure and ground state.", "The ground state's two gaps alone don't show whether spin–orbit coupling has inverted the bands.", "Without spin–orbit coupling, the gap in r²SCAN+rVV10 of a compound of Pb, Bi or Po can be far wider than the real one, as it is in PbTe and Bi₂Te₃.", "With spin–orbit coupling a gap in r²SCAN+rVV10 is usually too narrow, unless the bands are inverted, so it needn't be nearer the real one than the gap without."], "values": {"mean_charges_e": {"Ba": 1.3, "Al": 1.36, "Pb": -1.82, "H": -0.84}, "mean_basin_volumes_Å3": {"Ba": 28.3, "Al": 13.2, "Pb": 46.3, "H": 11.4}}, "structure": {"cell": {"a": 4.639, "c": 5.322}, "sites": [["Ba", "1a", 0, 0, 0], ["Al", "1b", "1/3", "2/3", 0.4257], ["Pb", "1c", "2/3", "1/3", 0.5536], ["H", "1b", "1/3", "2/3", 0.1036]], "relaxed_in": "r²SCAN+rVV10", "starting_structure": "a calculated one, made by putting other elements into a structure from the Materials Project or the Crystallography Open Database and relaxing it with the learned potential PET-OMat"}, "ground_state": {"method": "r²SCAN+rVV10", "program": "our DFT code", "energy_above_hull_meV_per_atom": 0, "magnetic_order": "none"}, "run_times": {"this_property": ["Our DFT code, r²SCAN+rVV10 single point with Bader charges (4 atoms, 448 k-points): 14 s on 4 vCPUs (Intel Xeon)."]}}